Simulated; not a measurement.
{"formula": "La8Au2In", "space_group": "C2/m", "property": "Bader charges", "method": {"name": "r²SCAN, with Bader's analysis of the density", "program": "our DFT code", "known_error": "In our tests on over 100 crystals, our DFT code's and VASP's mean charges of an element differed by 0.01 e in the median, and by about 0.3 e at most, in perchlorates, where our DFT code's match a calculation with all the electrons."}, "notes": ["Sites are numbered by element in the order of the structure's list, and are given only where an element's atoms differ by 0.05 e or more.", "A Bader charge is not an oxidation state: in a salt it's usually smaller, and in an alloy it also counts how the atoms share the space.", "Our own script averages the atoms' charges, and gives any maximum of the density on a bond between two like atoms of a non-metal or metalloid to those atoms.", "Electrons between the atoms, as in an electride, count as an atom's unless the density has a maximum there.", "The values leave out spin–orbit coupling."], "caution": "The crystal's structure or ground state is in some doubt; see the notes after the results.", "structure": {"cell": {"a": 9.228, "b": 14.529, "c": 5.669, "beta": 105.73}, "sites": [["La", "4g", 0, 0.2423, 0], ["La", "4i", 0.3912, 0, 0.1959], ["La", "8j", 0.1851, 0.1141, 0.5698], ["Au", "4h", 0, 0.3139, 0.5], ["In", "2a", 0, 0, 0]], "relaxed_in": "r²SCAN", "starting_structure": "a calculated one from the Alexandria database"}, "values": {"mean_charges_e": {"La": 0.73, "Au": -2.04, "In": -1.77}, "charges_of_unlike_sites_e": {"La1": 0.91, "La2": 0.64, "La3": 0.68}, "mean_basin_volumes_Å3": {"La": 31.1, "Au": 37.3, "In": 42.8}}, "ground_state": {"method": "r²SCAN", "program": "our DFT code", "energy_above_hull_meV_per_atom": 97, "magnetic_order": "ferromagnetic", "kind_of_order_is_decided_in_this_method": false}, "notes_on_the_results": {"notes": ["The remaining notes are on the crystal's structure and ground state.", "Another structure of this formula, one from Alexandria in space group C2/m too but with its atoms arranged differently, lies 68 meV per atom below the crystal.", "The magnetic order is undecided, since the lowest states are too close to rank with confidence. DFT often gives a metal weak moments that the real one lacks, so this one's may not be real."]}, "run_times": {"this_property": ["Our DFT code, r²SCAN single point with Bader charges (11 atoms, 288 k-points, spin-polarised): 21 min on 16 vCPUs (Intel Xeon)."]}}